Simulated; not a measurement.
{"material": "amorphous Ti₁O₁.₇₁N₀.₁₉ on InGaAs₂", "family": "amorphous insulators on silicon, germanium and other cubic channels", "design": {"channel": "InGaAs2", "host": "Ti", "guest": null, "share": 0.5, "nitrogen": 0.1}, "what": "one periodic stack of amorphous Ti₁O₁.₇₁N₀.₁₉ and InGaAs₂(001), with two interfaces", "formula": "Ga24In24Ti50As40N10O97", "method": "A stack is periodic, with two abrupt interfaces on InGaAs₂(001), and has no native oxide, interlayer, hydrogen or fixed charge. Both of the channel's faces end in Ga and In. The insulator has just enough extra anions to take the electrons of the faces' cut bonds. The channel is an unstrained, ordered cell of eight atoms, and not a random alloy. The insulator was melted and quenched between the faces by the learned potential PET-MAD, with every mass set to 25 u, under restraints that keep the channel whole, its back bonds free of anions, the anions apart and the film unpolarised. Then r²SCAN relaxed it for up to about eight steps at one k-point, with the channel's inner planes held, and lined up the two sides by the potentials at their atoms. The insulator's edges are medians over 6 cells of the glass alone, which PET-MAD quenched and r²SCAN relaxed. They are from PBE0 with 1/ε∞ of exact exchange, in one snapshot of PET-MAD's zero-point and 300 K vibrations. The channel's edges are HSE06's at r²SCAN's lattice, with the valence edge raised as spin–orbit coupling raises r²SCAN's. The code is our DFT code, but for the channel's lattice and spin–orbit shift and the glass's ε∞, which are VASP's.", "check_against_measurements": {"summary": "This method failed its check, against internal photoemission from one group on 12 channels and photoemission from seven groups on silicon. Between channels, a change in the insulator's conduction edge over the channel's valence edge was 0.68 eV off (root mean square), where 0.5 was allowed and predicting no change gives 0.70. A change of insulator was 0.69 eV off for electrons, against 0.64, and 0.87 for holes, against 0.92. Without silica, both were about twice as far off as predicting no change. Against internal photoemission, the conduction edges of insulators other than silica lay 0.5 eV too low on silicon, on average, and 0.5 eV too high on germanium. Barriers for holes were 0.7 eV too high on average, and Al₂O₃'s and HfO₂'s on silicon 0.9 to 2.3 eV too high. Nine of the alloy channels weren't compared, SiGe among them. The channel's gap, which the barrier for electrons subtracts, is unchecked, as are the density, the permittivity and the bonds.", "properties": {}}, "caveats": ["The potential feels no long-range field, and it sets where the ions near the interface end up, and so the interface's dipole. Melting eight pairs again in r²SCAN moved their mean barriers by up to 0.7 eV, and the standard errors leave that out.", "A stack has a gap if r²SCAN gives it over 0.3 eV at its one k-point. The others are averaged in, and the mean is unsound if they are the majority.", "By our own rule, a cell is partly crystallised if its cations' strongest Bragg peak is over half a perfect crystal's. Glassy ones have 0.15 to 0.4 of it, and some lie between.", "The hybrid's gaps of these glasses can miss those of real films by about 2 eV either way. Silica's is 9.9 eV against a measured 8.9 (Afanas'ev and Stesmans, 2000)."], "this_stack": {"electron_barrier_ev": 1.096, "hole_barrier_ev": 2.294, "r2scan_gap_at_one_k_point_ev": 1.254}, "mean_of_all_stacks": {"electron_barrier_ev": 1.251, "hole_barrier_ev": 2.14, "percent_with_a_gap": 100.0}, "partly_crystallised": false, "strongest_bragg_peak_of_the_cations": 0.193, "mean_atom_of_the_channel_faces": {"bonds_to_insulator_anions": 2.188, "bonds_to_insulator_cations": 0.188, "bonds_along_the_face": 0.0, "share_with_under_four_bonds": 0.0}, "largest_force_left_ev_angstrom": 0.197, "quench_ps": 14.4, "structure_from_learned_potential": {"lattice_angstrom": [[11.782, 0.0, 0.0], [0.0, 11.782, 0.0], [0.0, 0.0, 31.23]], "sites_fractional": [["Ga", 0.012, 0.9822, 0.458], ["In", 0.1908, 0.2184, 0.4729], ["Ga", 0.9537, 0.494, 0.471], ["In", 0.2672, 0.7494, 0.4791], ["Ga", 0.459, 0.9926, 0.4776], ["In", 0.7841, 0.2535, 0.4715], ["Ga", 0.5157, 0.5072, 0.4709], ["In", 0.7143, 0.7436, 0.4738], ["As", 0.0923, 0.3746, 0.4266], ["As", 0.3677, 0.1319, 0.4297], ["As", 0.128, 0.849, 0.4218], ["As", 0.3853, 0.6219, 0.4264], ["As", 0.6199, 0.364, 0.4276], ["As", 0.8886, 0.1176, 0.4182], ["As", 0.5929, 0.8781, 0.4263], ["As", 0.8665, 0.6356, 0.4241], ["Ga", 0.9981, 0.2491, 0.3747], ["In", 0.2504, 0.9978, 0.378], ["Ga", 0.9955, 0.743, 0.3762], ["In", 0.2439, 0.495, 0.3803], ["Ga", 0.4981, 0.2487, 0.3797], ["In", 0.7394, 0.9925, 0.3784], ["Ga", 0.4949, 0.7483, 0.3773], ["In", 0.744, 0.4953, 0.378], ["As", 0.1151, 0.125, 0.3301], ["As", 0.385, 0.375, 0.3301], ["As", 0.1151, 0.625, 0.3301], ["As", 0.385, 0.875, 0.3301], ["As", 0.6151, 0.125, 0.3301], ["As", 0.885, 0.375, 0.3301], ["As", 0.6151, 0.625, 0.3301], ["As", 0.885, 0.875, 0.3301], ["Ga", 0.0, 0.0, 0.2829], ["In", 0.25, 0.25, 0.2829], ["Ga", 0.0, 0.5, 0.2829], ["In", 0.25, 0.75, 0.2829], ["Ga", 0.5, 0.0, 0.2829], ["In", 0.75, 0.25, 0.2829], ["Ga", 0.5, 0.5, 0.2829], ["In", 0.75, 0.75, 0.2829], ["As", 0.1151, 0.375, 0.2358], ["As", 0.385, 0.125, 0.2358], ["As", 0.1151, 0.875, 0.2358], ["As", 0.385, 0.625, 0.2358], ["As", 0.6151, 0.375, 0.2358], ["As", 0.885, 0.125, 0.2358], ["As", 0.6151, 0.875, 0.2358], ["As", 0.885, 0.625, 0.2358], ["Ga", 0.0, 0.25, 0.1886], ["In", 0.25, 0.0, 0.1886], ["Ga", 0.0, 0.75, 0.1886], ["In", 0.25, 0.5, 0.1886], ["Ga", 0.5, 0.25, 0.1886], ["In", 0.75, 0.0, 0.1886], ["Ga", 0.5, 0.75, 0.1886], ["In", 0.75, 0.5, 0.1886], ["As", 0.1151, 0.125, 0.1415], ["As", 0.385, 0.375, 0.1415], ["As", 0.1151, 0.625, 0.1415], ["As", 0.385, 0.875, 0.1415], ["As", 0.6151, 0.125, 0.1415], ["As", 0.885, 0.375, 0.1415], ["As", 0.6151, 0.625, 0.1415], ["As", 0.885, 0.875, 0.1415], ["Ga", 0.0013, 0.0054, 0.0927], ["In", 0.2483, 0.2501, 0.0918], ["Ga", 0.0013, 0.4946, 0.0965], ["In", 0.246, 0.7543, 0.0932], ["Ga", 0.5016, 0.0009, 0.0953], ["In", 0.7489, 0.2492, 0.091], ["Ga", 0.4939, 0.5073, 0.0925], ["In", 0.7473, 0.7514, 0.0951], ["As", 0.1128, 0.3812, 0.0458], ["As", 0.3875, 0.1154, 0.0442], ["As", 0.1084, 0.876, 0.045], ["As", 0.3819, 0.6364, 0.0415], ["As", 0.6054, 0.3811, 0.0441], ["As", 0.8862, 0.1253, 0.0416], ["As", 0.6227, 0.8864, 0.048], ["As", 0.8869, 0.6223, 0.0531], ["Ga", 0.9885, 0.2711, 0.9955], ["In", 0.2826, 0.9555, 0.9986], ["Ga", 0.9866, 0.7419, 0.9988], ["In", 0.2026, 0.5497, 0.0013], ["Ga", 0.5041, 0.2413, 0.9986], ["In", 0.7893, 0.9568, 0.9964], ["Ga", 0.5112, 0.7682, 0.9994], ["In", 0.7662, 0.4952, 0.0038], ["O", 0.7228, 0.0998, 0.885], ["Ti", 0.6665, 0.8921, 0.7371], ["Ti", 0.865, 0.5116, 0.6421], ["O", 0.5517, 0.6709, 0.666], ["O", 0.827, 0.103, 0.7805], ["O", 0.7522, 0.332, 0.9022], ["O", 0.6869, 0.8461, 0.6807], ["Ti", 0.8746, 0.6888, 0.8438], ["O", 0.7848, 0.0559, 0.6556], ["Ti", 0.6211, 0.342, 0.7018], ["O", 0.2012, 0.8921, 0.9456], ["O", 0.8871, 0.3815, 0.9719], ["O", 0.8329, 0.0099, 0.5658], ["Ti", 0.3289, 0.9094, 0.8164], ["Ti", 0.1168, 0.1416, 0.7823], ["O", 0.8336, 0.4905, 0.5834], ["Ti", 0.5069, 0.0677, 0.6873], ["O", 0.0253, 0.0099, 0.7627], ["O", 0.7162, 0.9081, 0.7972], ["Ti", 0.9762, 0.3881, 0.8312], ["O", 0.9423, 0.9257, 0.5076], ["O", 0.6303, 0.2073, 0.9654], ["Ti", 0.2051, 0.6814, 0.7424], ["Ti", 0.0687, 0.6352, 0.5611], ["N", 0.3257, 0.8321, 0.6068], ["Ti", 0.7442, 0.7219, 0.9381], ["O", 0.8024, 0.8304, 0.614], ["Ti", 0.6935, 0.1724, 0.7614], ["Ti", 0.8386, 0.9169, 0.6662], ["O", 0.4368, 0.8757, 0.9625], ["Ti", 0.8213, 0.1498, 0.8388], ["O", 0.4454, 0.9916, 0.7925], ["O", 0.2315, 0.5922, 0.8792], ["O", 0.0469, 0.2182, 0.9452], ["N", 0.2368, 0.011, 0.7753], ["O", 0.1747, 0.2041, 0.6278], ["O", 0.0498, 0.0534, 0.5885], ["Ti", 0.8617, 0.4323, 0.9158], ["O", 0.1886, 0.5551, 0.5893], ["O", 0.621, 0.4313, 0.5577], ["O", 0.1542, 0.181, 0.8349], ["Ti", 0.5211, 0.3237, 0.817], ["O", 0.2419, 0.2336, 0.7649], ["Ti", 0.333, 0.9131, 0.6569], ["O", 0.2, 0.2856, 0.5323], ["O", 0.5773, 0.7774, 0.7619], ["N", 0.3716, 0.6369, 0.7238], ["O", 0.5079, 0.457, 0.6889], ["O", 0.9108, 0.2105, 0.5282], ["O", 0.5859, 0.2086, 0.6675], ["O", 0.8463, 0.4072, 0.5029], ["O", 0.014, 0.4282, 0.8933], ["Ti", 0.652, 0.7894, 0.8256], ["Ti", 0.8599, 0.8331, 0.5529], ["Ti", 0.4655, 0.1148, 0.5805], ["N", 0.7634, 0.2621, 0.72], ["O", 0.6117, 0.6908, 0.9656], ["O", 0.0128, 0.6771, 0.8694], ["O", 0.4219, 0.4554, 0.5135], ["Ti", 0.0694, 0.3133, 0.6452], ["O", 0.0846, 0.0852, 0.4939], ["O", 0.2457, 0.1162, 0.9076], ["Ti", 0.3136, 0.6616, 0.5864], ["O", 0.0876, 0.6527, 0.9732], ["Ti", 0.712, 0.5611, 0.5498], ["O", 0.0183, 0.2464, 0.757], ["O", 0.8122, 0.6907, 0.5305], ["O", 0.0608, 0.0218, 0.8889], ["Ti", 0.4699, 0.4213, 0.5662], ["N", 0.4202, 0.2696, 0.5806], ["N", 0.8475, 0.7911, 0.9732], ["O", 0.6568, 0.9123, 0.9299], ["O", 0.283, 0.6455, 0.6488], ["N", 0.9446, 0.2424, 0.8514], ["Ti", 0.742, 0.4993, 0.7983], ["O", 0.9996, 0.1873, 0.6718], ["O", 0.2789, 0.8326, 0.7087], ["Ti", 0.91, 0.322, 0.7289], ["O", 0.795, 0.565, 0.9361], ["Ti", 0.2054, 0.9565, 0.8965], ["O", 0.921, 0.7959, 0.8041], ["O", 0.8285, 0.9069, 0.7298], ["O", 0.6546, 0.6455, 0.5907], ["O", 0.7127, 0.8764, 0.521], ["O", 0.9917, 0.9439, 0.6691], ["O", 0.3978, 0.2651, 0.9552], ["O", 0.4189, 0.5368, 0.6043], ["Ti", 0.263, 0.2232, 0.5772], ["O", 0.2018, 0.0026, 0.6724], ["O", 0.9488, 0.4072, 0.679], ["O", 0.9947, 0.7714, 0.5682], ["O", 0.3986, 0.1319, 0.715], ["N", 0.5117, 0.0125, 0.535], ["O", 0.5577, 0.274, 0.7574], ["O", 0.0045, 0.5884, 0.6251], ["Ti", 0.6512, 0.7708, 0.6262], ["Ti", 0.9663, 0.0657, 0.5406], ["Ti", 0.1784, 0.4535, 0.8961], ["O", 0.0967, 0.8023, 0.7459], ["Ti", 0.2673, 0.32, 0.8171], ["O", 0.3931, 0.1997, 0.8232], ["O", 0.187, 0.8486, 0.8481], ["O", 0.8582, 0.5085, 0.8473], ["Ti", 0.4261, 0.7763, 0.7365], ["O", 0.6324, 0.5926, 0.4956], ["O", 0.0213, 0.355, 0.5919], ["Ti", 0.6808, 0.0227, 0.5391], ["O", 0.795, 0.6304, 0.6684], ["O", 0.4314, 0.0406, 0.6352], ["Ti", 0.0743, 0.0691, 0.6453], ["O", 0.2761, 0.3296, 0.8793], ["O", 0.2043, 0.7054, 0.5388], ["O", 0.8715, 0.0067, 0.9391], ["O", 0.8812, 0.4132, 0.7774], ["N", 0.7735, 0.7777, 0.8761], ["Ti", 0.1467, 0.5591, 0.6506], ["O", 0.2146, 0.4465, 0.9486], ["O", 0.1215, 0.6018, 0.707], ["O", 0.1791, 0.4127, 0.6615], ["O", 0.472, 0.9064, 0.6959], ["O", 0.8747, 0.9945, 0.8453], ["O", 0.3579, 0.887, 0.5016], ["Ti", 0.1463, 0.9323, 0.7294], ["O", 0.8119, 0.2695, 0.6028], ["Ti", 0.8915, 0.9391, 0.7869], ["O", 0.6347, 0.1204, 0.5909], ["O", 0.4281, 0.7142, 0.5483], ["O", 0.6956, 0.1189, 0.4975], ["O", 0.1622, 0.6314, 0.7946], ["O", 0.13, 0.4066, 0.8225], ["Ti", 0.3641, 0.1151, 0.7727], ["O", 0.5199, 0.2905, 0.8794], ["Ti", 0.7919, 0.9548, 0.8981], ["O", 0.0272, 0.5529, 0.517], ["Ti", 0.7192, 0.1808, 0.6331], ["Ti", 0.6651, 0.5584, 0.6886], ["O", 0.3607, 0.9381, 0.875], ["O", 0.6245, 0.0457, 0.7315], ["O", 0.5459, 0.8334, 0.8616], ["Ti", 0.0827, 0.1671, 0.8932], ["O", 0.6868, 0.2253, 0.8184], ["O", 0.345, 0.7778, 0.7878], ["Ti", 0.6401, 0.2205, 0.9091], ["Ti", 0.8926, 0.3424, 0.5615], ["Ti", 0.3789, 0.211, 0.9039], ["O", 0.4943, 0.0871, 0.9101], ["O", 0.5626, 0.8602, 0.5977], ["Ti", 0.1529, 0.6928, 0.8474], ["N", 0.7143, 0.4281, 0.662], ["O", 0.3928, 0.4061, 0.8057], ["O", 0.682, 0.4957, 0.7421], ["O", 0.3116, 0.0827, 0.5665], ["Ti", 0.4245, 0.5793, 0.6702], ["Ti", 0.503, 0.932, 0.9113], ["O", 0.7356, 0.6538, 0.8066], ["O", 0.6204, 0.444, 0.8235], ["Ti", 0.4281, 0.8629, 0.56]]}, "structure_after_r2scan": {"lattice_angstrom": [[11.782, 0.0, 0.0], [0.0, 11.782, 0.0], [0.0, 0.0, 31.23]], "sites_fractional": [["Ga", 0.0175, 0.9857, 0.4593], ["In", 0.1999, 0.2225, 0.4731], ["Ga", 0.9662, 0.4962, 0.4719], ["In", 0.2738, 0.7482, 0.4782], ["Ga", 0.4635, 0.9844, 0.4756], ["In", 0.7892, 0.2622, 0.4715], ["Ga", 0.5265, 0.5117, 0.4712], ["In", 0.7247, 0.7455, 0.4729], ["As", 0.0969, 0.3737, 0.4261], ["As", 0.3732, 0.1312, 0.4303], ["As", 0.1298, 0.849, 0.4231], ["As", 0.3916, 0.621, 0.4261], ["As", 0.6229, 0.3649, 0.4276], ["As", 0.8933, 0.1206, 0.42], ["As", 0.5978, 0.8768, 0.4258], ["As", 0.8756, 0.6358, 0.4242], ["Ga", 0.0003, 0.2499, 0.3745], ["In", 0.252, 0.9998, 0.3785], ["Ga", 0.9978, 0.7448, 0.3757], ["In", 0.2467, 0.496, 0.3802], ["Ga", 0.4998, 0.2491, 0.3793], ["In", 0.7433, 0.9963, 0.3789], ["Ga", 0.4973, 0.7488, 0.3768], ["In", 0.7475, 0.4977, 0.3782], ["As", 0.1151, 0.125, 0.3301], ["As", 0.385, 0.375, 0.3301], ["As", 0.1151, 0.625, 0.3301], ["As", 0.385, 0.875, 0.3301], ["As", 0.6151, 0.125, 0.3301], ["As", 0.885, 0.375, 0.3301], ["As", 0.6151, 0.625, 0.3301], ["As", 0.885, 0.875, 0.3301], ["Ga", 0.0, 0.0, 0.2829], ["In", 0.25, 0.25, 0.2829], ["Ga", 0.0, 0.5, 0.2829], ["In", 0.25, 0.75, 0.2829], ["Ga", 0.5, 0.0, 0.2829], ["In", 0.75, 0.25, 0.2829], ["Ga", 0.5, 0.5, 0.2829], ["In", 0.75, 0.75, 0.2829], ["As", 0.1151, 0.375, 0.2358], ["As", 0.385, 0.125, 0.2358], ["As", 0.1151, 0.875, 0.2358], ["As", 0.385, 0.625, 0.2358], ["As", 0.6151, 0.375, 0.2358], ["As", 0.885, 0.125, 0.2358], ["As", 0.6151, 0.875, 0.2358], ["As", 0.885, 0.625, 0.2358], ["Ga", 0.0, 0.25, 0.1886], ["In", 0.25, 0.0, 0.1886], ["Ga", 0.0, 0.75, 0.1886], ["In", 0.25, 0.5, 0.1886], ["Ga", 0.5, 0.25, 0.1886], ["In", 0.75, 0.0, 0.1886], ["Ga", 0.5, 0.75, 0.1886], ["In", 0.75, 0.5, 0.1886], ["As", 0.1151, 0.125, 0.1415], ["As", 0.385, 0.375, 0.1415], ["As", 0.1151, 0.625, 0.1415], ["As", 0.385, 0.875, 0.1415], ["As", 0.6151, 0.125, 0.1415], ["As", 0.885, 0.375, 0.1415], ["As", 0.6151, 0.625, 0.1415], ["As", 0.885, 0.875, 0.1415], ["Ga", 0.0014, 0.0067, 0.0923], ["In", 0.2511, 0.2482, 0.0919], ["Ga", 0.003, 0.4933, 0.0969], ["In", 0.2463, 0.7554, 0.0933], ["Ga", 0.5008, 0.0015, 0.0952], ["In", 0.7493, 0.2499, 0.091], ["Ga", 0.4941, 0.509, 0.0925], ["In", 0.747, 0.7518, 0.0954], ["As", 0.1171, 0.3816, 0.0469], ["As", 0.3898, 0.1166, 0.0435], ["As", 0.1124, 0.88, 0.0444], ["As", 0.3859, 0.6413, 0.0419], ["As", 0.6101, 0.3861, 0.0443], ["As", 0.8895, 0.1302, 0.0412], ["As", 0.6261, 0.8906, 0.0491], ["As", 0.8897, 0.6231, 0.055], ["Ga", 0.9955, 0.2763, 0.995], ["In", 0.2895, 0.9558, 0.997], ["Ga", 0.9905, 0.7423, 0.0015], ["In", 0.2062, 0.5532, 0.004], ["Ga", 0.5125, 0.2433, 0.9996], ["In", 0.7922, 0.9616, 0.9972], ["Ga", 0.5165, 0.7749, 0.9998], ["In", 0.7713, 0.5, 0.004], ["O", 0.7476, 0.1101, 0.8891], ["Ti", 0.6996, 0.8956, 0.7362], ["Ti", 0.9042, 0.507, 0.6401], ["O", 0.59, 0.6684, 0.6659], ["O", 0.8429, 0.1088, 0.7822], ["O", 0.7598, 0.3441, 0.9066], ["O", 0.724, 0.8429, 0.6795], ["Ti", 0.8933, 0.6999, 0.8469], ["O", 0.8333, 0.044, 0.6561], ["Ti", 0.6642, 0.3302, 0.686], ["O", 0.2167, 0.8875, 0.9432], ["O", 0.8977, 0.3905, 0.9735], ["O", 0.8354, 0.0513, 0.5685], ["Ti", 0.349, 0.9239, 0.8131], ["Ti", 0.1455, 0.144, 0.779], ["O", 0.8609, 0.4967, 0.5829], ["Ti", 0.5397, 0.0673, 0.6827], ["O", 0.0505, 0.0097, 0.7644], ["O", 0.7399, 0.9168, 0.7975], ["Ti", 0.9943, 0.3981, 0.8372], ["O", 0.9534, 0.9314, 0.5125], ["O", 0.6423, 0.2096, 0.9681], ["Ti", 0.2394, 0.6838, 0.7424], ["Ti", 0.1026, 0.6185, 0.5617], ["N", 0.3559, 0.8229, 0.6049], ["Ti", 0.7491, 0.7338, 0.9405], ["O", 0.8378, 0.8324, 0.6108], ["Ti", 0.7025, 0.1748, 0.7662], ["Ti", 0.8787, 0.907, 0.6683], ["O", 0.4483, 0.8863, 0.9628], ["Ti", 0.8419, 0.1573, 0.8409], ["O", 0.4715, 0.0073, 0.7944], ["O", 0.2527, 0.5982, 0.8815], ["O", 0.0631, 0.2225, 0.9463], ["N", 0.2645, 0.0196, 0.771], ["O", 0.1906, 0.2009, 0.6244], ["O", 0.0579, 0.0372, 0.5898], ["Ti", 0.8713, 0.4455, 0.9171], ["O", 0.227, 0.5404, 0.5897], ["O", 0.6494, 0.4256, 0.5564], ["O", 0.1659, 0.1797, 0.8326], ["Ti", 0.5325, 0.3232, 0.8208], ["O", 0.2691, 0.2442, 0.7652], ["Ti", 0.3605, 0.9087, 0.6553], ["O", 0.2133, 0.2973, 0.5316], ["O", 0.6039, 0.7875, 0.7621], ["N", 0.4099, 0.6382, 0.7233], ["O", 0.5605, 0.4551, 0.6912], ["O", 0.9432, 0.2207, 0.5283], ["O", 0.6389, 0.1871, 0.6604], ["O", 0.8541, 0.4133, 0.5041], ["O", 0.0302, 0.441, 0.898], ["Ti", 0.6732, 0.8004, 0.8262], ["Ti", 0.8871, 0.8126, 0.5512], ["Ti", 0.4742, 0.1099, 0.5774], ["N", 0.7664, 0.2821, 0.7303], ["O", 0.6148, 0.697, 0.966], ["O", 0.0369, 0.6741, 0.8667], ["O", 0.4409, 0.4586, 0.5161], ["Ti", 0.0912, 0.309, 0.6506], ["O", 0.0988, 0.0846, 0.495], ["O", 0.2648, 0.1147, 0.9087], ["Ti", 0.3482, 0.6502, 0.586], ["O", 0.0889, 0.6512, 0.975], ["Ti", 0.7355, 0.5557, 0.5468], ["O", 0.034, 0.2463, 0.7552], ["O", 0.8389, 0.6807, 0.5257], ["O", 0.0794, 0.0285, 0.8905], ["Ti", 0.4983, 0.4174, 0.5662], ["N", 0.441, 0.2691, 0.5806], ["N", 0.8493, 0.7924, 0.9783], ["O", 0.6736, 0.9177, 0.9329], ["O", 0.3224, 0.6369, 0.6486], ["N", 0.9623, 0.2528, 0.8557], ["Ti", 0.7653, 0.5086, 0.8001], ["O", 0.0283, 0.1749, 0.6725], ["O", 0.3031, 0.8295, 0.7064], ["Ti", 0.9246, 0.3318, 0.7345], ["O", 0.8006, 0.5739, 0.9387], ["Ti", 0.2214, 0.9564, 0.8947], ["O", 0.9396, 0.8039, 0.8064], ["O", 0.8596, 0.9067, 0.7314], ["O", 0.6853, 0.6459, 0.5882], ["O", 0.7402, 0.8725, 0.5224], ["O", 0.0352, 0.9358, 0.677], ["O", 0.4109, 0.266, 0.9551], ["O", 0.4569, 0.5284, 0.6066], ["Ti", 0.2808, 0.2346, 0.5754], ["O", 0.2354, 0.0032, 0.6696], ["O", 0.9809, 0.4041, 0.6846], ["O", 0.0232, 0.7538, 0.5644], ["O", 0.4337, 0.1313, 0.7112], ["N", 0.5231, 0.0053, 0.5318], ["O", 0.5458, 0.2365, 0.769], ["O", 0.0465, 0.585, 0.6253], ["Ti", 0.6866, 0.7696, 0.6241], ["Ti", 0.9861, 0.0709, 0.5411], ["Ti", 0.1942, 0.4613, 0.8995], ["O", 0.1262, 0.8003, 0.7474], ["Ti", 0.281, 0.3236, 0.8193], ["O", 0.3992, 0.203, 0.8298], ["O", 0.208, 0.8518, 0.8462], ["O", 0.8698, 0.5139, 0.8524], ["Ti", 0.4562, 0.7825, 0.7349], ["O", 0.6479, 0.5925, 0.4954], ["O", 0.0275, 0.3593, 0.601], ["Ti", 0.6899, 0.0189, 0.5349], ["O", 0.8327, 0.6312, 0.6619], ["O", 0.4524, 0.0365, 0.6317], ["Ti", 0.1054, 0.0658, 0.6441], ["O", 0.2793, 0.3275, 0.8829], ["O", 0.2339, 0.6903, 0.5391], ["O", 0.8938, 0.0005, 0.942], ["O", 0.9069, 0.4224, 0.7828], ["N", 0.7974, 0.7916, 0.8794], ["Ti", 0.1866, 0.5498, 0.6514], ["O", 0.235, 0.4533, 0.9515], ["O", 0.1612, 0.5979, 0.7071], ["O", 0.2116, 0.4022, 0.6627], ["O", 0.4995, 0.9033, 0.6919], ["O", 0.8963, 0.0035, 0.8474], ["O", 0.3731, 0.8752, 0.5027], ["Ti", 0.1622, 0.9291, 0.7259], ["O", 0.8195, 0.2711, 0.5974], ["Ti", 0.915, 0.9489, 0.7891], ["O", 0.6386, 0.109, 0.5855], ["O", 0.4605, 0.7024, 0.548], ["O", 0.7093, 0.1186, 0.495], ["O", 0.2021, 0.6316, 0.7947], ["O", 0.1468, 0.4129, 0.8264], ["Ti", 0.4006, 0.1323, 0.7718], ["O", 0.5362, 0.2983, 0.8818], ["Ti", 0.812, 0.9612, 0.9], ["O", 0.0504, 0.5332, 0.5194], ["Ti", 0.7684, 0.1359, 0.6136], ["Ti", 0.7078, 0.5626, 0.688], ["O", 0.3792, 0.9459, 0.8735], ["O", 0.6521, 0.0442, 0.7292], ["O", 0.5694, 0.8442, 0.8631], ["Ti", 0.1079, 0.1731, 0.8948], ["O", 0.7066, 0.2308, 0.8223], ["O", 0.3731, 0.7912, 0.785], ["Ti", 0.6559, 0.2256, 0.912], ["Ti", 0.9133, 0.3474, 0.5612], ["Ti", 0.3936, 0.2138, 0.9033], ["O", 0.5145, 0.0931, 0.9103], ["O", 0.5941, 0.8581, 0.5965], ["Ti", 0.1785, 0.6946, 0.8468], ["N", 0.7637, 0.428, 0.6612], ["O", 0.4064, 0.4107, 0.811], ["O", 0.7437, 0.5461, 0.7424], ["O", 0.3215, 0.0934, 0.5617], ["Ti", 0.4647, 0.5753, 0.6716], ["Ti", 0.5181, 0.9391, 0.9115], ["O", 0.7512, 0.6619, 0.814], ["O", 0.6381, 0.4429, 0.8144], ["Ti", 0.4575, 0.8508, 0.5589]]}, "definitions": "The barrier for holes is the channel's valence edge less the insulator's, and that for electrons is the insulator's conduction edge less the channel's. By our own rule, the glass's valence edge passes over one filled level for every 20 anions, which in oxides usually puts it 0.2 to 0.7 eV under the highest, and with nitrogen can put it further. Its conduction edge passes over up to as many empty levels that are spread over fewer than ten atoms.", "run_times": ["r²SCAN and HSE06 on the channel's crystal in our DFT code (8 atoms): 279 s on 16 vCPUs (AMD EPYC).", "melt, quench and vibrations of the glass with PET-MAD, 6 runs (105 atoms): 2,280 to 2,873 s each on 4 vCPUs (AMD EPYC).", "r²SCAN relaxation of the glass in our DFT code, 6 runs (105 atoms): 161 to 489 s each on 16 vCPUs (AMD EPYC).", "levels of the glass in our DFT code, once with HSE06 and twice with dielectric-dependent PBE0, 6 runs (105 atoms): 326 to 529 s each on 16 vCPUs (AMD EPYC, Intel Xeon).", "melt and quench of the insulator on the channel with PET-MAD, 10 runs (245 atoms): 567 to 1,699 s each on 16 vCPUs (AMD EPYC, Intel Xeon).", "r²SCAN relaxation of the stack in our DFT code, 10 runs (245 atoms): 307 to 606 s each on 16 vCPUs (AMD EPYC, Intel Xeon)."]}